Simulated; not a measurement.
{"formula": "Li2ScSbSe4", "space_group": "P2/m", "property": "orbital make-up of the electronic states", "method": {"name": "r²SCAN, with Löwdin's projections of the states", "program": "our DFT code", "known_error": "In our tests on 61 crystals, our DFT code and VASP agreed within 0.05 eV on a centre and 1 point on a share nine times in ten, but another choice of orbitals often changes a share by 10 to 60% of itself, and typically moves a centre by 0.1 eV, or by 0.3 for an early metal's d and 0.7 for a metal's p."}, "notes": ["Our DFT code projects the states on free atoms' orbitals, made orthogonal by Löwdin's method, and our own script averages over energy, so counts and shares are approximate.", "A shell's centre is the mean energy of the middle 80% of its filled states, over all its element's atoms, and its marks are the means around their 10% and 90% points. Its count includes its share of the bonds, so a formally empty shell has one too.", "Energies are from the valence-band top, and states are counted down to −17 eV. A shell may have gaps between its marks, so its centre is a mean and needn't be a level. Weight in a distant band can pull a mark far out, and the centre too.", "The shares of the highest filled and the lowest empty state are means over any states that are degenerate with them. Those within 0.3 eV can differ, since a flatter band nearby can outweigh that state.", "The rest of the states lies in shells that aren't named, such as most elements' outer s, or in no orbital, as between the atoms. Most metals' empty p shells aren't projected on, so their neighbours' counts and shares take in part of that weight.", "The d shell of Sc is wide enough to take in part of the neighbours' states, so its weight in the filled states can be too high.", "These states are calculated without spin–orbit coupling, which would split Sb 5p and Se 4p.", "The remaining notes are on the crystal's structure and ground state.", "The gap in r²SCAN is typically 20 to 30% too narrow, by our tests."], "structure": {"cell": {"a": 6.847, "b": 3.946, "c": 6.925, "beta": 109.7}, "sites": [["Li", "1a", 0, 0, 0], ["Li", "1f", 0, 0.5, 0.5], ["Sc", "1e", 0.5, 0.5, 0], ["Sb", "1g", 0.5, 0, 0.5], ["Se", "2m", 0.2582, 0, 0.761], ["Se", "2n", 0.2493, 0.5, 0.2355]], "relaxed_in": "r²SCAN", "starting_structure": "a calculated one from the Alexandria database"}, "values": {"filled_shells": {"Sc 3d": {"electrons_per_atom": 1.6, "centre_eV": null, "lower_mark_eV": null, "upper_mark_eV": -1.3}, "Sb 5s": {"electrons_per_atom": 1.9, "centre_eV": -8.31, "lower_mark_eV": -13.0, "upper_mark_eV": -0.8}, "Sb 5p": {"electrons_per_atom": 2.3, "centre_eV": null, "lower_mark_eV": null, "upper_mark_eV": -2.7}, "Se 4p": {"electrons_per_atom": 4.8, "centre_eV": -2.8, "lower_mark_eV": -4.7, "upper_mark_eV": -1.3}}, "shares_within_0.3_eV_of_the_valence_band_top_percent": {"Se 4p": 71, "Sb 5s": 20, "Sc 3d": 6, "Sb 5p": 1, "the rest": 3}, "shares_within_0.3_eV_of_the_conduction_band_bottom_percent": {"Sc 3d": 84, "Se 4p": 6, "Sb 5p": 2, "the rest": 8}, "shares_of_the_highest_filled_state_percent": {"Se 4p": 80, "Sb 5s": 18, "the rest": 2}, "shares_of_the_lowest_empty_state_percent": {"Sc 3d": 87, "Se 4p": 3, "the rest": 9}}, "ground_state": {"method": "r²SCAN", "program": "our DFT code", "energy_above_hull_meV_per_atom": 18, "magnetic_order": "none"}, "notes_on_the_results": {"notes": ["Part of Sc 3d lies far down, among the s bands, which pull its lower mark down to −9.0 eV, and can pull its centre too, which comes out at −2.89 eV, so neither is given as a value.", "Part of Sb 5p lies far down, among the s bands, which pull its lower mark down to −12.0 eV, and can pull its centre too, which comes out at −4.95 eV, so neither is given as a value."]}, "run_times": {"this_property": ["Our DFT code, r²SCAN single point with density of states (8 atoms, 112 k-points, 1,134-point k-mesh for the density of states): 26 s on 16 vCPUs (Intel Xeon)."]}}